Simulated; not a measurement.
{"formula": "LiTlBr4", "space_group": "I-4", "property": "relaxed structure and formation energy", "method": {"name": "r²SCAN+rVV10", "program": "dft"}, "notes": ["A learned potential took the relaxation's first steps, and DFT finished it. No distortion of lower symmetry was looked for, except any that an order of spins or orbitals brings, so the crystal may be unstable against one.", "The values with spin–orbit coupling rest on a further run, with no atom moved. All the others leave it out.", "The hull is built from a list of measured and predicted phases of these elements, in the same method. Most of those were relaxed by a learned potential and then loosely by DFT, which in a few left the potential's cell as it was.", "Without spin–orbit coupling, which lowers free atoms of Tl, Pb, Bi and Po, the cohesive energy is too high.", "The formation energy is relative to bcc Li, hcp Tl and solid Br₂.", "The gap of a halide in r²SCAN+rVV10 is typically 25 to 35% too narrow, by our tests.", "With spin–orbit coupling a gap in r²SCAN+rVV10 is usually too narrow, so it needn't be nearer the real one than the gap without."], "structure": {"cell": {"a": 5.722, "c": 11.48}, "sites": [["Li", "2a", 0, 0, 0], ["Tl", "2c", 0, 0.5, 0.25], ["Br", "8g", 0.2712, 0.2455, 0.1196]], "relaxed_in": "r²SCAN+rVV10", "before_relaxation": {"source": "a calculated one from the Alexandria database", "space_group": "I-4", "cell": {"a": 6.245, "c": 11.342}, "sites": [["Li", "2a", 0, 0, 0], ["Tl", "2c", 0, 0.5, 0.25], ["Br", "8g", 0.2419, 0.2523, 0.1175]]}}, "values": {"formation_energy_eV_per_atom": -0.938, "energy_above_hull_meV_per_atom": 25, "cohesive_energy_eV_per_atom": 2.59, "band_gap_eV": 2.08, "gap_is_direct": true, "least_direct_gap_eV": 2.08, "density_g_per_cm3": 4.69, "volume_Å3_per_atom": 31.33, "magnetic_order": "none", "formation_energy_with_spin_orbit_eV_per_atom": -0.931, "band_gap_with_spin_orbit_eV": 1.95, "least_direct_gap_with_spin_orbit_eV": 1.95, "dimensions_of_bonding": 3, "is_polar": false, "nearest_neighbours_Å": {"Li–Br": 2.5, "Tl–Br": 2.6}, "neighbours": {"Li": "4 Br at 2.50 Å [LiBr₄ tetrahedron]", "Tl": "4 Br at 2.60 Å [TlBr₄ tetrahedron]", "Br": "1 Li at 2.50 Å and 1 Tl at 2.60 Å"}, "lowest_mixture_of_other_formulas": [{"formula": "TlBr3", "space_group": "C2/m", "share_of_atoms": 0.667, "formation_energy_eV_per_atom": -0.577, "structure_is_by_analogy": true}, {"formula": "LiBr", "space_group": "Fm-3m", "share_of_atoms": 0.333, "formation_energy_eV_per_atom": -1.736, "structure_is_from": "the Materials Project"}], "energy_above_that_mixture_meV_per_atom": 25}, "notes_on_the_results": {"notes": ["Through its 4 Br, Li shares corners with 4 Tl. Through its 4 Br, Tl shares corners with 4 Li.", "Another structure of this formula, one built by analogy with a form of LiGaBr₄, in space group P2_1/c, lies 6 meV per atom below the crystal. That structure has a formation energy of −0.944 eV per atom and 29.7 Å³ per atom, and is listed with 24 atoms in its primitive cell. On its own mesh of k-points, that structure's gap is 2.0 eV in r²SCAN+rVV10.", "No moments survive from a start with parallel spins.", "The band gap is direct, at Γ."], "on_the_method": {"known_error": "On compounds with a large volume per atom in our tests, it missed measured formation enthalpies by 0.06 eV per atom and volumes by 1.7% on average. Its competing phases and elements may have used any of our builds. Put on one zero, their energies agreed within 0.13 meV per atom in nine of ten, but about one magnetic run in fifty ended in another state."}}, "run_times": {"relaxation_and_ground_state": ["The learned potential PET-MAD, first guess at the structure, which DFT may not use (6 atoms): 10 s on 4 vCPUs (Intel Xeon).", "r²SCAN+rVV10 single point, 3 runs (6 atoms): from 9 s (32 k-points) to 12 s (4×4×4 k-mesh, spin-polarised) on 4 vCPUs (Intel Xeon), summing to 32 s.", "r²SCAN+rVV10 relaxation (6 atoms, 4×4×4 k-mesh, 7 steps): 14 s on 4 vCPUs (Intel Xeon).", "r²SCAN+rVV10 single point with band energies, 2 runs (6 atoms, 4×4×4 k-mesh): 9 s (bands at 3 k-points) and 19 s (bands at 62 k-points) on 4 vCPUs (Intel Xeon).", "r²SCAN+rVV10+SOC single point with band energies (6 atoms, 32 k-points, bands at 9 k-points): 14 s on 4 vCPUs (Intel Xeon).", "r²SCAN+rVV10+SOC single point with band energies (6 atoms, 32 k-points, with a search for the band edges over many further k-points): 11 s on 16 vCPUs (Intel Xeon).", "Together these used 9.5 vCPU-minutes."]}}